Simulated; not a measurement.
{"formula": "Mo4Co2C", "space_group": "Fd-3m", "property": "surface energy and work function", "of": {"face": "(1 1 1)", "terminations": ["3 Co, with 3 Mo at 0.13 Å beneath it as cut", "3 Mo, with MoC3 at 0.42 Å beneath it as cut"]}, "method": {"name": "r²SCAN on a slab", "program": "dft", "known_error": "In our r²SCAN tests on four faces of Fe and Ni, work functions were 0.25 to 1.0 eV too low, and Fe's mean surface energy matched measurement; other magnets' are untested."}, "notes": ["The slab was started in the crystal's magnetic order, and no other was tried at the face.", "The surface stress is rough: in our test on one face of a metal, it went from 0.8 to 1.9 N/m with the mesh and the thickness.", "The moments are sizes, for each element's outermost atoms, however deep those lie. Each is within a sphere whose radius is about 0.4 of its atom's shortest bond, so a change in that bond at the face changes the value by that alone.", "The cut breaks 27.4 Mo–Co (2.42 to 2.88 Å), 27.4 Mo–Mo (2.88 to 3.02 Å) and 5.5 Mo–C (2.12 Å) bonds per nm², for the two new faces together.", "The slab's two sides differ, so its energy and stress are their means, and any pair of numbers is in the order of the terminations.", "The slab is bare and stoichiometric. A learned potential (PET-OMat) chose its cut and starting positions, from which r²SCAN relaxed it, with its middle held. A reconstruction may have been missed, and no other thickness was tried.", "The remaining notes are on the crystal's structure and ground state.", "r²SCAN puts the magnetic metals Cr, Fe and Co too low in energy beside many of their compounds, so one that has been made can seem unstable, most of all where that element is among its competing phases.", "r²SCAN can give a metal moments that are too large, or that the real one lacks, and can choose the wrong order."], "values": {"mean_surface_energy_J_per_m2": 2.61, "work_function_eV": [4.46, 4.28], "mean_tensile_surface_stress_averaged_over_directions_N_per_m": 3.7, "outer_atoms_move_out_from_slab_middle_A": [{"Co": 0.22}, {"Mo": -0.3}], "moment_within_spheres_of_topmost_atoms_μB": [{"Co": 1.85}, {"Co": 0.72}], "their_moment_within_spheres_in_the_crystal_μB": [{"Co": 1.04}, {"Co": 1.04}]}, "structure": {"origin_choice": 2, "cell": {"a": 11.242}, "sites": [["Mo", "16c", 0, 0, 0], ["Mo", "48f", 0.4353, 0.125, 0.125], ["Co", "32e", 0.2059, 0.2059, 0.2059], ["C", "16d", 0.5, 0.5, 0.5]], "relaxed_in": "r²SCAN", "starting_structure": "a calculated one from the Materials Project", "slab": {"atoms": 56, "thickness_A": 13.0, "surface_cell": {"a": 7.95, "b": 7.95, "gamma": 120.0}}}, "ground_state": {"method": "r²SCAN", "program": "dft", "energy_above_hull_meV_per_atom": 47, "magnetic_order": "ferromagnetic"}, "run_times": {"this_property": ["The learned potential PET-OMat, first guess at the structure, which DFT may not use (28 atoms): 8 s on 4 vCPUs (AMD EPYC).", "The learned potential PET-OMat, screening and relaxations of candidate slabs, 3 runs (at most 96 atoms): from 46 s to 97 s (both of those: 1 face) on 16 vCPUs, summing to 3.8 min.", "r²SCAN relaxation in a fixed cell, 5 runs (spin-polarised, cell with vacuum): from 3.7 min (56 atoms, 25 k-points, 9 steps) to 14 min (84 atoms, 20 k-points, 6 steps) on 16 vCPUs, summing to 35 min.", "r²SCAN single point, 8 runs (spin-polarised): from 2.6 min (56 atoms, 49 k-points, cell with vacuum) to 7.4 min (84 atoms, 35 k-points, cell with vacuum) on 16 vCPUs, summing to 35 min.", "Together these used 20 vCPU-hours.", "These runs were for 5 cuts of its faces together."]}}